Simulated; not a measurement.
{"formula": "Rh2ZnGe", "space_group": "Fm-3m", "property": "orbital make-up of the electronic states", "method": {"name": "r²SCAN, with Löwdin's projections of the states", "program": "our DFT code", "known_error": "In our tests on 61 crystals, our DFT code and VASP agreed within 0.05 eV on a centre and 1 point on a share nine times in ten, but another choice of orbitals often changes a share by 10 to 60% of itself, and typically moves a centre by 0.1 eV, or by 0.3 for an early metal's d and 0.7 for a metal's p."}, "notes": ["Our DFT code projects the states on free atoms' orbitals, made orthogonal by Löwdin's method, and our own script averages over energy, so counts and shares are approximate.", "A shell's centre is the mean energy of the middle 80% of its filled states, over all its element's atoms, and its marks are the means around their 10% and 90% points. Its count includes its share of the bonds, so a formally empty shell has one too.", "In our tests against measurement (in arXiv:1505.05245 and arXiv:2007.11150), r²SCAN put the d states of Zn and Cd 1.6 to 3.2 eV too high.", "Energies are from the Fermi level, and states are counted down to −12 eV, or −17 for Zn 3d, Ge 4s and Ge 4p. A shell may have gaps between its marks, so its centre is a mean and needn't be a level. Weight in a distant band can pull a mark far out, and the centre too.", "Densities of states are of both spins, and are converged to about 5%, except beside narrow peaks and in dips. Those at the Fermi level are averaged over about 0.1 eV, so beside a steep edge they take in its tail.", "The rest of the states lies in shells that aren't named, such as most elements' outer s, or in no orbital, as between the atoms. Most metals' empty p shells aren't projected on, so their neighbours' counts and shares take in part of that weight."], "values": {"filled_shells": {"Rh 4d": {"electrons_per_atom": 8.6, "centre_eV": -3.26, "lower_mark_eV": -6.1, "upper_mark_eV": -1.6}, "Zn 3d": {"electrons_per_atom": 10.0, "centre_eV": -7.96, "lower_mark_eV": -8.2, "upper_mark_eV": -6.9}, "Ge 4s": {"electrons_per_atom": 1.4, "centre_eV": -10.34, "lower_mark_eV": -11.6, "upper_mark_eV": -4.5}, "Ge 4p": {"electrons_per_atom": 2.9, "centre_eV": -5.23, "lower_mark_eV": -7.9, "upper_mark_eV": -2.2}}, "states_at_the_fermi_level_per_eV_per_atom": 0.35, "mean_states_per_eV_per_atom_in_ranges_from_the_fermi_level": {"−1.5 to 0 eV": 0.27, "−0.3 to 0 eV": 0.25, "0 to 0.3 eV": 0.78, "0 to 1.5 eV": 0.5}, "shares_at_the_fermi_level_percent": {"Rh 4d": 63, "Ge 4p": 17, "Ge 4s": 7, "Zn 3d": 1, "the rest": 13}, "states_at_the_fermi_level_per_eV_per_atom_of_its_element": {"Rh 4d": 0.43, "Zn 3d": 0.008, "Ge 4s": 0.094, "Ge 4p": 0.24}}, "structure": {"cell": {"a": 5.995}, "sites": [["Rh", "8c", 0.25, 0.25, 0.25], ["Zn", "4a", 0, 0, 0], ["Ge", "4b", 0.5, 0.5, 0.5]], "relaxed_in": "r²SCAN", "starting_structure": "a calculated one from the Materials Project"}, "ground_state": {"method": "r²SCAN", "program": "our DFT code", "energy_above_hull_meV_per_atom": 49, "magnetic_order": "none"}, "notes_on_the_results": {"notes": ["Within 1.5 eV of the Fermi level the density of states, per eV and atom and averaged over about 0.1 eV, is highest (0.98) at +0.20 eV. It stays above half of that from +0.08 to +0.53 eV. Within 1.5 eV of the Fermi level it is lowest (0.20) at −0.40 eV."]}, "run_times": {"this_property": ["Our DFT code, r²SCAN single point with density of states (4 atoms, 10×10×10 k-mesh, 19×19×19 k-mesh for the density of states): 12 s on 4 vCPUs (AMD EPYC)."]}}